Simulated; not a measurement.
{"formula": "Cu3VO4", "space_group": "I-42m", "property": "Seebeck coefficient against doping and temperature", "of": {"carriers": "electrons"}, "method": {"name": "Boltzmann equation at a constant relaxation time, on HSE06's bands with spin–orbit coupling, as our own script fitted them to its levels and r²SCAN's", "program": "The DFT code and BoltzTraP2 26.3.1", "known_error": "In our tests on 16 doped crystals with gaps under 1 eV in r²SCAN, it missed 66 measured coefficients by 20 μV/K in the median, and nine in ten by under 70."}, "notes": ["BoltzTraP2 interpolated the bands from 90 k-points that symmetry leaves distinct, and misses further points near the edges by about 2 meV.", "Each mass is that of one parabolic band with as many electrons and the same conductivity or Seebeck coefficient.", "The values without an axis are for grains of all orientations side by side.", "While one sign of carrier conducts, the coefficient depends on how the relaxation time changes with energy, and not on its length. The second set of values has scattering in proportion to the density of states, which in doped crystals missed measurements by more, nearly always falling short, and sometimes had the wrong sign.", "Doping only moves the Fermi level in the static crystal's bands, which is crude at 10²¹ per cm³. Phonon drag and polarons are left out, and whether the crystal can be so doped or so heated isn't calculated.", "The remaining notes are on the crystal's structure and ground state.", "A real form can lie above another if it is made at high pressure or temperature. DFT can also misrank two forms, as r²SCAN puts rutile above anatase, and hcp Co above bcc.", "r²SCAN binds monovalent Cu in oxides too weakly against divalent Cu and the metal, by about 0.1 eV for each Cu atom in our test against measurement. So it makes Cu₂O unstable against CuO and Cu, though the real one is stable.", "r²SCAN puts Cu's and Ag's filled d levels too high, so such a compound's gap is typically 0.8 to 1.5 eV too narrow, and can close."], "caution": "Some of these results are doubtful; see the notes after them.", "structure": {"cell": {"a": 4.535, "c": 8.928}, "sites": [["Cu", "2a", 0, 0, 0], ["Cu", "4d", 0, 0.5, 0.25], ["V", "2b", 0, 0, 0.5], ["O", "8i", 0.2242, 0.2242, 0.3866]], "relaxed_in": "r²SCAN", "starting_structure": "a calculated one from the Materials Project"}, "values": {"net_doping_per_cm3": [1e+18, 1e+19, 1e+20, 1e+21], "seebeck_coefficient_microvolt_per_K": {"300 K": [-444, -251, -102, -75], "600 K": [-593, -398, -229, -132], "900 K": [-711, -514, -326, -179]}, "seebeck_coefficient_with_scattering_by_density_of_states_microvolt_per_K": {"300 K": [-385, -194, -27, 6], "600 K": [-484, -287, -102, 12], "900 K": [-569, -371, -179, -24]}, "seebeck_coefficient_by_axis_microvolt_per_K": {"a": {"300 K": [-448, -255, -104, -74], "600 K": [-594, -399, -228, -132], "900 K": [-710, -513, -325, -178]}, "c": {"300 K": [-434, -241, -97, -79], "600 K": [-589, -395, -230, -134], "900 K": [-713, -516, -329, -182]}}, "conductivity_over_relaxation_time_1e18_per_ohm_m_s": {"300 K": [0.039, 0.38, 3.2, 17], "600 K": [0.027, 0.26, 2.3, 15], "900 K": [0.017, 0.17, 1.6, 12]}, "conductivity_over_relaxation_time_by_axis_1e18_per_ohm_m_s": {"a": {"300 K": [0.041, 0.41, 3.5, 18], "600 K": [0.029, 0.29, 2.6, 16], "900 K": [0.019, 0.18, 1.8, 13]}, "c": {"300 K": [0.034, 0.33, 2.4, 14], "600 K": [0.022, 0.21, 1.8, 12], "900 K": [0.014, 0.14, 1.3, 9.9]}}, "undoped_seebeck_coefficient_microvolt_per_K": {"900 K": -585}, "undoped_seebeck_coefficient_with_scattering_by_density_of_states_microvolt_per_K": {"900 K": -947}, "undoped_seebeck_coefficient_by_axis_microvolt_per_K": {"a": {"900 K": -623}, "c": {"900 K": -488}}, "undoped_conductivity_over_relaxation_time_1e18_per_ohm_m_s": {"900 K": 0.00016}, "undoped_conductivity_over_relaxation_time_by_axis_1e18_per_ohm_m_s": {"a": {"900 K": 0.00017}, "c": {"900 K": 0.00014}}, "undoped_carriers_of_each_sign_per_cm3": {"900 K": 7100000000000000.0}, "fermi_level_above_the_conduction_band_bottom_eV": {"300 K": [-0.07, 0.0, 0.09, 0.24], "600 K": [-0.21, -0.09, 0.04, 0.21], "900 K": [-0.41, -0.24, -0.05, 0.15]}, "conductivity_mass_in_electron_masses": {"300 K": [0.73, 0.74, 0.89, 1.7], "600 K": [1.1, 1.1, 1.2, 1.9], "900 K": [1.7, 1.7, 1.8, 2.3]}, "seebeck_mass_in_electron_masses": {"300 K": [0.68, 0.68, 0.8, 2.6], "600 K": [1.1, 1.1, 1.3, 2.6], "900 K": [1.8, 1.8, 1.9, 2.7]}, "highest_power_factor_over_relaxation_time_1e10_W_per_m_K2_s": {"300 K": 9.6, "600 K": 26, "900 K": 39}, "doping_at_that_power_factor_per_cm3": {"300 K": 1e+21, "600 K": 1e+21, "900 K": 1e+21}, "seebeck_coefficient_at_that_power_factor_microvolt_per_K": {"300 K": -75, "600 K": -132, "900 K": -179}, "with_a_coefficient_of_at_least_100_microvolt_per_K": {"highest_power_factor_over_relaxation_time_1e10_W_per_m_K2_s": {"300 K": 3.4}, "doping_at_that_power_factor_per_cm3": {"300 K": 1e+20}, "seebeck_coefficient_at_that_power_factor_microvolt_per_K": {"300 K": -100}}, "gap_of_these_bands_eV": 1.79}, "ground_state": {"method": "r²SCAN", "program": "dft", "energy_above_hull_meV_per_atom": 53, "magnetic_order": "none"}, "notes_on_the_results": {"notes": ["The bands are r²SCAN's, corrected by a fit to HSE06's own levels at 54 k-points. Near the edges the fit misses a point that is left out of it by about 10 meV, on average.", "The bands have a gap of 1.79 eV, against a gap of 0.42 eV in r²SCAN with spin–orbit coupling.", "Within 0.3 eV of their bottom, the conduction bands have minima at Γ (one valley), at Γ (one valley, 0.15 eV higher) and at the zone-boundary point k = (0, 0, 1) (one valley, 0.16 eV higher). Here k is in the reciprocal axes of the conventional cell. Valleys with a barrier of under 15 meV between them count as one.", "The undoped values hang on the gap, and the coefficient above all on the assumption that electrons and holes have the same relaxation time. At 900 K they hold only for a perfect crystal, since a real one's defects can outnumber so few carriers. At 900 K the coefficient can be tens of μV/K off, since the sums count no state over 18 kT from the Fermi level. At 300 and 600 K the gap is too wide for the sums to give them.", "The highest power factor is sought among the dopings of 10¹⁷ to 10²¹ per cm³ that give the coefficient the carriers' own sign, and leave the Fermi level within 0.5 eV of the gap. At 300, 600 and 900 K it is still rising at one of those limits. At 300 K its coefficient is under 100 μV/K in size, so the carriers' own conduction of heat would leave a poor thermoelectric.", "The remaining notes are on the crystal's structure and ground state.", "Another structure of this formula, one built by analogy with a form of Ag₃VO₄, in space group C2/c, lies 24 meV per atom below the crystal."]}, "run_times": {"this_property": ["r²SCAN+SOC single point with band energies, 2 runs (8 atoms, 200 k-points): 13 s (bands at 50 k-points) and 13 s (bands at 77 k-points) on 16 vCPUs (AMD EPYC).", "r²SCAN+SOC single point with band energies, 3 runs (8 atoms, 200 k-points): from 19 s (bands at 12 k-points) to 23 s (bands at 11 k-points) on 4 vCPUs (AMD EPYC), summing to 62 s.", "Gaussian-process model of a hybrid's correction to the bands, 4 runs: 1 to 3 s each on 4 vCPUs (AMD EPYC), summing to 8 s.", "HSE06+SOC single point with band energies, 3 runs (8 atoms, 75 k-points, light settings): from 61 s (bands at 12 k-points) to 93 s (bands at 18 k-points) on 16 vCPUs (AMD EPYC), summing to 4.0 min.", "BoltzTraP2, band interpolation and Boltzmann transport (8 atoms, 22 bands, 90 irreducible k-points): 19 s on 4 vCPUs (AMD EPYC).", "BoltzTraP2, band interpolation and search for valleys (8 atoms, 22 bands, 90 irreducible k-points): 5 s on 4 vCPUs (AMD EPYC).", "Together these used 76 vCPU-minutes."]}}